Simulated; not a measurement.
{"formula": "MgAu6Sb", "space_group": "P4/mmm", "property": "Bader charges", "method": {"name": "r²SCAN, with Bader's analysis of the density", "program": "our DFT code", "known_error": "In our tests on over 100 crystals, our DFT code's and VASP's mean charges of an element differed by 0.01 e in the median, and by about 0.3 e at most, in perchlorates, where our DFT code's match a calculation with all the electrons."}, "notes": ["Sites are numbered by element in the order of the structure's list, and are given only where an element's atoms differ by 0.05 e or more.", "A Bader charge is not an oxidation state: in a salt it's usually smaller, and in an alloy it also counts how the atoms share the space.", "Our own script averages the atoms' charges, and gives any maximum of the density on a bond between two like atoms of a non-metal or metalloid to those atoms.", "Electrons between the atoms, as in an electride, count as an atom's unless the density has a maximum there.", "The values leave out spin–orbit coupling."], "values": {"mean_charges_e": {"Mg": 1.66, "Au": -0.36, "Sb": 0.49}, "charges_of_unlike_sites_e": {"Au1": -0.45, "Au2": -0.29, "Au3": -0.35}, "mean_basin_volumes_Å3": {"Mg": 5.5, "Au": 20.4, "Sb": 20.1}}, "structure": {"cell": {"a": 4.096, "c": 8.808}, "sites": [["Mg", "1a", 0, 0, 0], ["Au", "1c", 0.5, 0.5, 0], ["Au", "1d", 0.5, 0.5, 0.5], ["Au", "4i", 0, 0.5, 0.2313], ["Sb", "1b", 0, 0, 0.5]], "relaxed_in": "r²SCAN", "starting_structure": "a calculated one from the Alexandria database"}, "ground_state": {"method": "r²SCAN", "program": "our DFT code", "energy_above_hull_meV_per_atom": 82, "magnetic_order": "none"}, "run_times": {"this_property": ["Our DFT code, r²SCAN single point with Bader charges (8 atoms, 576 k-points): 19 s on 4 vCPUs (AMD EPYC)."]}}